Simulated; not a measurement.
{"formula": "TiSe2", "space_group": "P-3m1", "property": "pair of antisites", "of": {"defect": "Se and Ti on each other's sites", "charge": 0}, "method": {"name": "r²SCAN+rVV10 supercell, relaxed in a fixed cell", "program": "dft", "known_error": "It wasn't checked against measurement; in seven tests a larger cell changed it by up to 0.34 eV, and may change it by more where the two atoms aren't neighbours or leave their sites."}, "caution": "The crystal's structure or ground state is in some doubt; see the notes after the results.", "values": {"energy_to_exchange_two_nearby_atoms_eV": null}, "structure": {"cell": {"a": 3.543, "c": 6.083}, "sites": [["Ti", "1a", 0, 0, 0], ["Se", "2d", "1/3", "2/3", 0.2501]], "relaxed_in": "r²SCAN+rVV10", "starting_structure": "a measured one from the Crystallography Open Database"}, "ground_state": {"method": "r²SCAN+rVV10", "program": "dft", "energy_above_hull_meV_per_atom": 0, "magnetic_order": "none"}, "notes_on_the_results": {"notes": ["Its energy isn't settled. It changes the moments of atoms over 5.1 Å away by up to 0.3 μB, so either its own holes or electrons have settled far from it, or the whole supercell has turned magnetic. In a supercell of 54 atoms that repeats every 10.6 Å, the calculation gave 6.65 eV for the exchange of Se–Ti (5.00 Å). The cell's net moment changed by 4.43 μB. A lone swap's energy in this crystal may be very different, so nothing here counts as a value. A learned potential (PET-OMat) gave DFT its first guess.", "The remaining notes are on the crystal's structure and ground state.", "Only estimates put some other structures of this formula higher, so one may still be lower. They rest on stored DFT results in the DFT code's r²SCAN, shifted by a fit to the scale of the DFT code's r²SCAN+rVV10. Only the shift depends on structures that a learned potential relaxed."]}, "run_times": {"this_property": ["The learned potential PET-OMat, relaxations of a supercell with an antisite pair, 2 runs (54 atoms): 30 s (1 defect position) and 39 s (2 defect positions) on 16 vCPUs.", "r²SCAN+rVV10 relaxation in a fixed cell, 6 runs (54 atoms, 18 k-points): from 6.3 min (4 steps) to 38 min (16 steps) on 16 vCPUs, summing to 1.9 h.", "r²SCAN+rVV10 single point, 5 runs: from 12 s (3 atoms, 2,592 k-points) to 8.7 min (54 atoms, 18 k-points, spin-polarised) on 16 vCPUs, summing to 23 min.", "r²SCAN+rVV10 single point (3 atoms, 324 k-points): 8 s on 4 vCPUs (AMD EPYC).", "r²SCAN+rVV10 single point, 2 runs (54 atoms, 144 k-points, spin-polarised): 22 to 26 min each on 32 vCPUs (AMD EPYC).", "Together these used 63 vCPU-hours.", "Its runs, timed or not, include those on the perfect crystal."]}}